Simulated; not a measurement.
{"formula": "C18H18S4", "space_group": "P2_1/c", "property": "spin–orbit splittings at the band edges", "method": {"name": "r²SCAN with spin–orbit coupling", "program": "dft", "known_error": "In our tests on 11 semiconductors with no atom heavier than tellurium, r²SCAN's split-off energies were typically 5% under the measured ones (in Carrier and Wei, arXiv:cond-mat/0403409), while its gaps are usually too narrow, and its spin splittings have had only one test against measurement (Sakano et al., arXiv:1205.3005)."}, "notes": ["The bands, and so the gap, were made self-consistent with spin–orbit coupling, with no atom moved.", "The crystal has an inversion, which with time reversal keeps every level twofold, so no band's spins are split.", "The remaining notes are on the crystal's structure and ground state.", "In a crystal of molecules, the gap in r²SCAN+rVV10 was typically 35 to 45% narrower than by G₀W₀ in our tests."], "values": {"r²SCAN_gap_without_the_coupling_eV": 2.1, "r²SCAN_gap_with_the_coupling_eV": 2.1, "valence_top_at": "Γ", "conduction_bottom_at": "Γ", "valence_spin_splitting_meV": 0, "valence_spin_splitting_coefficient_α_eV_Å": 0, "conduction_spin_splitting_meV": 0, "conduction_spin_splitting_coefficient_α_eV_Å": 0}, "structure": {"cell": {"a": 10.987, "b": 7.035, "c": 12.527, "beta": 123.9}, "sites": [["C", "4e", 0.0108, 0.0482, 0.3517], ["C", "4e", 0.0486, 0.5521, 0.0638], ["C", "4e", 0.2387, 0.1469, 0.3257], ["C", "4e", 0.3244, 0.6559, 0.5173], ["C", "4e", 0.3696, 0.6986, 0.436], ["C", "4e", 0.3891, 0.2163, 0.3803], ["C", "4e", 0.4224, 0.6767, 0.6496], ["C", "4e", 0.4358, 0.2397, 0.7994], ["C", "4e", 0.4892, 0.2374, 0.5135], ["H", "4e", 0.0317, 0.5972, 0.8349], ["H", "4e", 0.0652, 0.6991, 0.0459], ["H", "4e", 0.0648, 0.6138, 0.2418], ["H", "4e", 0.1572, 0.4857, 0.1193], ["H", "4e", 0.2139, 0.6053, 0.4785], ["H", "4e", 0.2946, 0.6845, 0.3327], ["H", "4e", 0.3586, 0.2562, 0.6965], ["H", "4e", 0.3866, 0.6407, 0.7121], ["H", "4e", 0.457, 0.1985, 0.578], ["S", "4e", 0.1343, 0.0528, 0.1802], ["S", "4e", 0.1817, 0.1765, 0.4285]], "relaxed_in": "r²SCAN+rVV10", "starting_structure": "a measured one from the Crystallography Open Database"}, "ground_state": {"method": "r²SCAN+rVV10", "program": "dft", "energy_above_hull_meV_per_atom": 139, "magnetic_order": "none"}, "notes_on_the_results": {"notes": ["Without the coupling, neither edge is a threefold level that lies clear of the other bands, so no split-off energy is given."]}, "run_times": {"this_property": ["r²SCAN single point, 2 runs (80 atoms): 19 s (18 k-points) and 25 s (54 k-points) on 16 vCPUs (Intel Xeon).", "r²SCAN single point with band energies, 2 runs (80 atoms, 18 k-points): 44 s (bands at 24 k-points) and 50 s (bands at 59 k-points) on 16 vCPUs (Intel Xeon).", "r²SCAN+SOC single point with band energies (80 atoms, 18 k-points, with a search for the band edges over many further k-points): 53 s on 16 vCPUs (Intel Xeon).", "Together these used 51 vCPU-minutes."]}}